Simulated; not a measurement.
{"formula": "Mn3NiPd4", "space_group": "Fmmm", "property": "altermagnetism and spin splitting", "method": {"name": "r²SCAN", "program": "dft", "known_error": "Its classing of a given order agreed with a second analysis for all 137 antiferromagnets in our tests, so it is as sure as the calculated order and structure."}, "notes": ["The remaining notes are on the crystal's structure and ground state.", "r²SCAN can give a metal moments that are too large, or that the real one lacks, and can choose the wrong order.", "r²SCAN's large moments on Mn made several metals' volumes over 5% too large in our tests."], "structure": {"cell": {"a": 5.622, "b": 7.244, "c": 11.221}, "sites": [["Mn", "4a", 0, 0, 0], ["Mn", "8i", 0, 0, 0.256], ["Ni", "4b", 0, 0, 0.5], ["Pd", "16j", 0.25, 0.25, 0.1236]], "relaxed_in": "r²SCAN", "starting_structure": "a calculated one from the Alexandria database"}, "values": {"is_altermagnet": false, "largest_spin_moment_within_a_sphere_μB": 4.13}, "ground_state": {"method": "r²SCAN", "program": "dft", "energy_above_hull_meV_per_atom": 54, "magnetic_order": "antiferromagnetic"}, "notes_on_the_results": {"notes": ["In the calculated order, spins are parallel out to 2.74 Å, and opposed in all of the Mn2–Mn2 pairs at 2.81 Å and in all of the Mn1–Mn2 pairs at 2.87 Å. An element's sites are numbered as they come in the structure. The real crystal's pattern can be another.", "It isn't an altermagnet, since a translation takes one spin's atoms to the other's, which makes the two spins' bands the same at every k-point. None of the orders that were searched is one."]}}